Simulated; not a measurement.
{"formula": "SnMoF6", "space_group": "C2/m", "property": "band gap and magnetic moments under pressure", "method": {"name": "r²SCAN+U (U = 2.7 eV on Mo), from cells of slightly less and more volume with the shape and atoms relaxed, at 0 K", "program": "dft", "known_error": "In our tests of r²SCAN on nine mostly stiff crystals without moments, the gap's dE/d ln V was on average 1.0 eV from the measured one and its dE/dP 7 meV per GPa, though a soft crystal's error per GPa can be many times that, and those tests say nothing of a magnet's slopes."}, "notes": ["The slopes leave out spin–orbit coupling, which can change them.", "The remaining notes are on the crystal's structure and ground state.", "The gap in r²SCAN+U may be too narrow, but a U on Mo or W can also open a gap in a crystal that is really a metal.", "r²SCAN+U can choose the wrong magnetic order, or give one to a crystal that really has none.", "With a U, an order of the d orbitals can distort a crystal far more than it really does."], "caution": "Some of these results are doubtful; see the notes after them.", "values": {"gap_slope_with_pressure_meV_per_GPa": -284, "gap_slope_with_log_volume_eV": 2.88, "least_direct_gap_slope_with_log_volume_eV": 2.31, "log_moment_slope_with_log_volume": 0.01, "hydrostatic_bulk_modulus_GPa": 10.1}, "structure": {"cell": {"a": 10.063, "b": 6.146, "c": 5.895, "beta": 124.87}, "sites": [["Sn", "2a", 0, 0, 0], ["Mo", "2d", 0, 0.5, 0.5], ["F", "4i", 0.2717, 0, 0.1553], ["F", "8j", 0.0593, 0.2761, 0.3397]], "relaxed_in": "r²SCAN+U (U = 2.7 eV on Mo)", "starting_structure": "a calculated one, made by putting other elements into a structure from the Materials Project or the Crystallography Open Database and relaxing it with the learned potential PET-OMat"}, "ground_state": {"method": "r²SCAN+U", "program": "dft", "energy_above_hull_meV_per_atom": 144, "band_gap_eV": 1.6, "band_gap_with_spin_orbit_eV": 1.6, "magnetic_order": "ferromagnetic", "kind_of_order_is_decided_in_this_method": false}, "notes_on_the_results": {"notes": ["With 2% less and more volume (steps of 0.02 in ln V), and the shape and atoms relaxed, in the same magnetic order, the pressure changes by +0.21 and −0.20 GPa, which is a bulk modulus of 10.1 GPa. Each 1% of volume changes a by 0.28%, b by −0.04% and c by 0.57%, and the angles too.", "The r²SCAN+U gap changes by −55 meV when squeezed and by +61 meV when stretched, so dE/d ln V is 2.88 eV and dE/dP is −284.0 meV per GPa.", "The least direct gap changes by −43 meV when squeezed and by +49 meV when stretched, so its dE/d ln V is 2.31 eV and its dE/dP is −227.9 meV per GPa.", "The integral of the spin density's size, which is 0.27 μB per atom, changes by −0.02% when squeezed and by +0.02% when stretched, so d ln m/d ln V is 0.01. The net moment doesn't change.", "Its elastic constants didn't settle whether the structure is mechanically stable, and these results are for it with its symmetry kept.", "The remaining notes are on the crystal's structure and ground state.", "The crystal's relaxation moved far from the starting structure.", "The crystal's relaxation began in space group Fm-3m with 8 atoms in the primitive cell, and didn't keep that symmetry.", "The magnetic order is undecided, since the lowest states are too close to rank with confidence.", "The gap depends on the order: in r²SCAN+U and on the same k-points, another state, with opposed spins and no net moment, has a gap that is 0.13 eV wider."]}, "run_times": {"this_property": ["r²SCAN+U relaxation in a fixed cell, 9 runs (8 atoms, 294 k-points, spin-polarised): from 15 s (1 step) to 43 s (5 steps) on 16 vCPUs (AMD EPYC), summing to 4.2 min.", "r²SCAN+U single point with band energies, 3 runs (8 atoms, 294 k-points, bands at 75 k-points, spin-polarised): 13 to 17 s each on 16 vCPUs (AMD EPYC), summing to 46 s.", "Together these used 80 vCPU-minutes."]}}